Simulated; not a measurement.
{"step": "MoOCl3* + H* → MoOCl2* + HCl*", "face": "Mo(110)", "about": "Part of a network of reactions for the thermal atomic layer deposition of Mo on itself. The slab was cut from the crystal at rev-vdW-DF2's lattice (a = 3.149 Å), and is 6.7 Å thick, with its lowest 50% of atoms held. In rev-vdW-DF2's tests of this slab with Cl, CO and an adatom, a finer k-mesh than the energies' moved an energy of adsorption by up to 0.03 eV (1.5%), a wider cell (where the site was the same) by 0.02 eV (0.8%), and more held layers by 0.02 eV (0.9%), where the percentages are of those energies' mean size. ", "method": "Plane-wave PAW DFT in our DFT code. rev-vdW-DF2 made the structures and vibrations, from starts that learned potentials proposed, and r²SCAN+rVV10, optB88-vdW and RPBE are single points on those structures. optB88-vdW is close kin to rev-vdW-DF2, so their agreement shows little, and RPBE has no dispersion, so it binds large fragments too weakly. A star marks what is adsorbed. Each fragment is alone in its cell on a clean face, where a film that grows is crowded and rough. Energies are electronic, with no zero-point energy unless they say so. The slab is Mo64, with its lowest 32 atoms held, in a cell of 1.12 nm² by 22.5 Å, with a dipole correction. Its k-mesh is 2×2 shifted for structures and 3×3 for energies, which are extrapolated from a Gaussian smearing of 0.2 eV. Each energy had a search for lower electronic states. rev-vdW-DF2's also tested for a magnet, and the other methods have spin only where it found one. Reactants and products are each at their lowest found, and apart, from runs that aren't among those timed here. For a metal complex that any cycle doses, a whole silane, H2, O2, O3 and N2O, that is only among the forms in which it lands from the gas.", "search": "The learned potential PET-MAD began 36 scans and 80 guesses with the bonds half made, and refined the lowest.", "known_errors": ["Against 9 binding energies of H, O and small molecules on Ru, Rh and Ir, derived from measurements, the mean absolute error was 0.33 eV (29% of the mean size) in rev-vdW-DF2, 0.49 (43%) in r²SCAN+rVV10, 0.33 (29%) in optB88-vdW and 0.29 (25%) in RPBE. In rev-vdW-DF2, all of them were too strong. RPBE's error is mostly that of NH₃ and two alkanes, which it binds too weakly or not at all. In rev-vdW-DF2, 7 differences between them of over 0.2 eV (0.61 on average) were 25% off, and 100% had the right sign. So rev-vdW-DF2 missed our pass mark (0.2 eV and 25%, with differences under 50% off and 85% right in sign). Trends between faces are barely tested. No measured case had a halogen, a precursor or a large ligand, or was on Mo or a compound.", "In all 26 whole reactions that were checked against tabulated enthalpies (of metal halides, carbonyls and RuO₄), all four methods put the way from the gaseous precursor to the film too far uphill, by a mean 1.6 to 1.9 eV a molecule (47% to 57% of the mean size). Their spread doesn't show this error, and how it's shared among the steps is unknown.", "A random 162 steps were searched again on PET-MAD alone, about three times as hard and from another seed. In rev-vdW-DF2 its top was over 0.1 eV lower (about 14% of a typical barrier) in 24, and that much higher in 11. Only 10 of the lower ones were converged saddles that lead to the products, and those were at most 0.5 eV lower.", "As a test of the program alone, VASP made r²SCAN+rVV10 single points on the same structures for 1099 steps of smaller fragments without spin. Its barriers differed from our DFT code's by a mean 0.004 eV (0.6% of their mean size), and by at most 0.03."], "outcome": "Its barrier is unknown, which doesn't show that the step is slow. The search with the potential found no path from these reactants to these products.", "reaction_energy_eV": {"rev-vdW-DF2": 2.13, "r²SCAN+rVV10": 2.39, "optB88-vdW": 2.07, "RPBE": 1.71, "range": "0.68 eV, 33% of their mean size (0.32 eV without RPBE)", "signs": "agree"}, "run_times": ["a search for a fragment's poses with the learned potential PET-MAD (69 atoms): 358 s on 16 vCPUs (AMD EPYC).", "a search for a step's saddles with the learned potential PET-MAD (70 atoms): 910 s on 16 vCPUs (AMD EPYC)."]}